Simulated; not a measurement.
{"formula": "SrMgZn", "space_group": "P4/nmm", "property": "orbital make-up of the electronic states", "method": {"name": "r²SCAN, with Löwdin's projections of the states", "program": "our DFT code", "known_error": "In our tests on 61 crystals, our DFT code and VASP agreed within 0.05 eV on a centre and 1 point on a share nine times in ten, but another choice of orbitals often changes a share by 10 to 60% of itself, and typically moves a centre by 0.1 eV, or by 0.3 for an early metal's d and 0.7 for a metal's p."}, "notes": ["Our DFT code projects the states on free atoms' orbitals, made orthogonal by Löwdin's method, and our own script averages over energy, so counts and shares are approximate.", "A shell's centre is the mean energy of the middle 80% of its filled states, over all its element's atoms, and its marks are the means around their 10% and 90% points. Its count includes its share of the bonds, so a formally empty shell has one too.", "In our tests against measurement (in arXiv:1505.05245 and arXiv:2007.11150), r²SCAN put the d states of Zn and Cd 1.6 to 3.2 eV too high.", "Energies are from the Fermi level, and states are counted down to −17 eV. A shell may have gaps between its marks, so its centre is a mean and needn't be a level. Weight in a distant band can pull a mark far out, and the centre too.", "Densities of states are of both spins, and are converged to about 5%, except beside narrow peaks and in dips. Those at the Fermi level are averaged over about 0.1 eV, so beside a steep edge they take in its tail.", "The empty d shell of Sr is projected on for the shares, and not for the counts.", "The d shell of Sr is wide enough to take in part of the neighbours' states, so its weight at the Fermi level can be too high."], "caution": "Some of these results are doubtful; see the notes after them.", "values": {"filled_shells": {"Zn 3d": {"electrons_per_atom": 10.0, "centre_eV": -7.2, "lower_mark_eV": -7.2, "upper_mark_eV": -7.1}}, "states_at_the_fermi_level_per_eV_per_atom": 0.62, "mean_states_per_eV_per_atom_in_ranges_from_the_fermi_level": {"−1.5 to 0 eV": 0.49, "−0.3 to 0 eV": 0.7, "0 to 0.3 eV": 0.62, "0 to 1.5 eV": 0.64}, "shares_at_the_fermi_level_percent": {"Sr 4d": 47, "the rest": 53}, "states_at_the_fermi_level_per_eV_per_atom_of_its_element": {"Sr 4d": 0.87, "Zn 3d": 0.004}}, "structure": {"origin_choice": 2, "cell": {"a": 4.563, "c": 8.089}, "sites": [["Sr", "2c", 0.25, 0.25, 0.3428], ["Mg", "2a", 0.75, 0.25, 0], ["Zn", "2c", 0.25, 0.25, 0.782]], "relaxed_in": "r²SCAN", "starting_structure": "a guess, made by putting other elements into another crystal's structure, and relaxing or resizing it with learned potentials"}, "ground_state": {"method": "r²SCAN", "program": "our DFT code", "energy_above_hull_meV_per_atom": 3, "magnetic_order": "none"}, "notes_on_the_results": {"notes": ["Within 1.5 eV of the Fermi level the density of states, per eV and atom and averaged over about 0.1 eV, is highest (0.96) at +1.20 eV. Within 1.5 eV of the Fermi level it is lowest (0.21) at −1.40 eV.", "The rest of the states lies in shells that aren't named, such as most elements' outer s, or in no orbital, as between the atoms. At the Fermi level it is so large that the named shells are a poor description. Most metals' empty p shells aren't projected on, so their neighbours' counts and shares take in part of that weight.", "The remaining notes are on the crystal's structure and ground state.", "Learned potentials relaxed some other structures of this formula and put them higher, and DFT didn't calculate them, so one may still be lower."]}, "run_times": {"this_property": ["Our DFT code, r²SCAN single point with density of states, 2 runs (6 atoms, 320 k-points, 1,800-point k-mesh for the density of states): 28 to 29 s each on 4 vCPUs (AMD EPYC).", "Of these, the runs added for the analysis of the shells (methods run: r²SCAN) used 1.9 vCPU-minutes.", "Of these, the runs added for the analysis of the Fermi level (methods run: r²SCAN) used 1.9 vCPU-minutes.", "A calculation may also rest on runs that weren't added for it."]}}